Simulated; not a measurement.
{"formula": "Ir4GeSi3", "space_group": "Pm", "property": "relaxed structure and formation energy", "method": {"name": "r²SCAN", "program": "our DFT code", "known_error": "On alloys and other crystals with few anions or none in our tests, it missed measured formation enthalpies by 0.05 eV per atom and volumes by 1.5% on average. Its competing phases and elements may have used any of our builds. Put on one zero, their energies agreed within 0.13 meV per atom in nine of ten, but about one magnetic run in fifty ended in another state."}, "notes": ["A learned potential took the relaxation's first steps, and DFT finished it. No distortion of lower symmetry was looked for, except any that an order of spins or orbitals brings, so the crystal may be unstable against one.", "The values with spin–orbit coupling rest on a further run, with no atom moved. All the others leave it out. In our tests on six compounds, our DFT code and VASP differed by 0.01 eV per atom on average in the coupling's effect on the formation energy.", "The hull is built from a list of measured and predicted phases of these elements, in the same method. Most of those were relaxed by a learned potential and then loosely by DFT, which in a few left the potential's cell as it was.", "In our tests the cohesive energies of 22 transition metals missed by 0.4 eV per atom on average, and a compound carries its elements' errors in proportion.", "The states at the Fermi level are averaged over about 0.1 eV.", "A label such as Ir1 counts that element's sites, in the structure's order.", "The formation energy is relative to fcc Ir, diamond Ge and diamond Si.", "Our list of phases has no other structure of this formula, so none was compared."], "structure": {"cell": {"a": 5.542, "b": 3.358, "c": 6.247, "beta": 89.9}, "sites": [["Ir", "1a", 0, 0, 0], ["Ir", "1a", 0.4963, 0, 0.0842], ["Ir", "1b", 0.0036, 0.5, 0.6007], ["Ir", "1b", 0.4947, 0.5, 0.5063], ["Ge", "1a", 0.8142, 0, 0.3663], ["Si", "1a", 0.3173, 0, 0.7292], ["Si", "1b", 0.1852, 0.5, 0.2271], ["Si", "1b", 0.6801, 0.5, 0.8635]], "relaxed_in": "r²SCAN", "before_relaxation": {"source": "a calculated one from the Open Quantum Materials Database", "space_group": "Pm", "cell": {"a": 5.607, "b": 3.325, "c": 6.345, "beta": 90.1}, "sites": [["Ir", "1a", 0, 0, 0], ["Ir", "1a", 0.4955, 0, 0.087], ["Ir", "1b", 0.0082, 0.5, 0.6021], ["Ir", "1b", 0.5001, 0.5, 0.5089], ["Ge", "1a", 0.8162, 0, 0.3635], ["Si", "1a", 0.319, 0, 0.734], ["Si", "1b", 0.1886, 0.5, 0.2327], ["Si", "1b", 0.685, 0.5, 0.8628]]}}, "values": {"formation_energy_eV_per_atom": -0.622, "energy_above_hull_meV_per_atom": 20, "cohesive_energy_eV_per_atom": 6.42, "band_gap_eV": 0.0, "states_at_fermi_level_per_eV_per_atom": 0.46, "unenhanced_sommerfeld_coefficient_mJ_per_K2_per_mol_of_atoms": 1.09, "density_g_per_cm3": 13.22, "volume_Å3_per_atom": 14.53, "magnetic_order": "none", "formation_energy_with_spin_orbit_eV_per_atom": -0.599, "band_gap_with_spin_orbit_eV": 0.0, "states_at_fermi_level_with_spin_orbit_per_eV_per_atom": 0.46, "dimensions_of_bonding": 3, "is_polar": true, "nearest_neighbours_Å": {"Ir–Si": 2.39, "Ir–Ge": 2.46}, "neighbours": {"Ir1": "5 Si (2 at 2.43, 1 at 2.44 and 2 at 2.59 Å), 1 Ge at 2.51 Å and 4 Ir (1 at 2.80, 1 at 2.84 and 2 at 3.01 Å)", "Ir2": "5 Si (2 at 2.40, 1 at 2.43 and 2 at 2.57 Å), 1 Ge at 2.49 Å and 2 Ir at 2.80 and 2.84 Å", "Ir3": "4 Si (1 at 2.43, 1 at 2.54 and 2 at 2.55 Å), 2 Ge at 2.46 Å and 4 Ir (1 at 2.78, 1 at 2.88 and 2 at 3.01 Å)", "Ir4": "4 Si (2 at 2.39, 1 at 2.45 and 1 at 2.46 Å), 2 Ge at 2.59 Å and 2 Ir at 2.78 and 2.88 Å", "Ge": "6 Ir at 2.46 to 2.59 Å and 2 Si at 2.79 Å", "Si1 and Si3": "6 Ir at 2.39 to 2.59 Å and 2 Si at 2.75 Å", "Si2": "6 Ir at 2.43 to 2.57 Å and 2 Ge at 2.79 Å"}, "shortest_distances_of_other_pairs_Å": {"Ge–Ge": 3.36}, "lowest_mixture_of_other_formulas": [{"formula": "IrSi", "space_group": "Pnma", "share_of_atoms": 0.5, "formation_energy_eV_per_atom": -0.731, "structure_is_from": "the Materials Project"}, {"formula": "Ir2GeSi", "space_group": "P2_1/c", "share_of_atoms": 0.5, "formation_energy_eV_per_atom": -0.553, "structure_is_from": "Alexandria"}], "energy_above_that_mixture_meV_per_atom": 20}, "notes_on_the_results": {"notes": ["The relaxed crystal is itself among the listed phases, one from OQMD.", "No lower state came from starting with parallel spins."]}, "run_times": {"relaxation_and_ground_state": ["The learned potential PET-MAD, first guess at the structure, which DFT may not use (8 atoms): 9 s on 4 vCPUs (AMD EPYC).", "Our DFT code, r²SCAN single point, 4 runs (8 atoms): from 11 s (280 k-points, light settings) to 36 s (280 k-points, spin-polarised, light settings) on 4 vCPUs (AMD EPYC), summing to 86 s.", "Our DFT code, r²SCAN single point (8 atoms, 756 k-points): 12 s on 16 vCPUs (AMD EPYC).", "Our DFT code, r²SCAN relaxation (8 atoms, 320 k-points, 7 steps): 15 s on 16 vCPUs (AMD EPYC).", "Our DFT code, r²SCAN single point with band energies (8 atoms, 400 k-points, bands at 497 k-points): 13 s on 16 vCPUs (AMD EPYC).", "Our DFT code, r²SCAN single point with density of states (8 atoms, 180 k-points, 1,440-point k-mesh for the density of states): 12 s on 16 vCPUs (AMD EPYC).", "Our DFT code, r²SCAN+SOC single point with density of states (8 atoms, 180 k-points, 1,440-point k-mesh for the density of states): 41 s on 16 vCPUs (AMD EPYC).", "Together these used 31 vCPU-minutes."]}}